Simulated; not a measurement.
{"formula": "SrAgGa", "space_group": "P-6m2", "property": "Bader charges", "method": {"name": "r²SCAN, with Bader's analysis of the density", "program": "our DFT code", "known_error": "In our tests on over 100 crystals, our DFT code's and VASP's mean charges of an element differed by 0.01 e in the median, and by about 0.3 e at most, in perchlorates, where our DFT code's match a calculation with all the electrons."}, "notes": ["A Bader charge is not an oxidation state: in a salt it's usually smaller, and in an alloy it also counts how the atoms share the space.", "Our own script averages the atoms' charges, and gives any maximum of the density on a bond between two like atoms of a non-metal or metalloid to those atoms.", "Electrons between the atoms, as in an electride, count as an atom's unless the density has a maximum there."], "structure": {"cell": {"a": 4.631, "c": 4.16}, "sites": [["Sr", "1a", 0, 0, 0], ["Ag", "1d", "1/3", "2/3", 0.5], ["Ga", "1f", "2/3", "1/3", 0.5]], "relaxed_in": "r²SCAN", "starting_structure": "a calculated one from the Alexandria database"}, "values": {"mean_charges_e": {"Sr": 1.38, "Ag": -0.82, "Ga": -0.55}, "mean_basin_volumes_Å3": {"Sr": 20.1, "Ag": 29.5, "Ga": 27.7}}, "ground_state": {"method": "r²SCAN", "program": "our DFT code", "energy_above_hull_meV_per_atom": 59, "magnetic_order": "none"}, "notes_on_the_results": {"notes": ["The remaining notes are on the crystal's structure and ground state.", "Another structure of this formula, one from Alexandria in space group C2/m, lies 16 meV per atom below the crystal."]}, "run_times": {"this_property": ["Our DFT code, r²SCAN single point with Bader charges (3 atoms, 3,600 k-points): 21 s on 4 vCPUs (AMD EPYC)."]}}